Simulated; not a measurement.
{"formula": "C6H2KN3O7", "space_group": "P2_1/m", "property": "band gap under pressure", "method": {"name": "r²SCAN+rVV10, from cells of slightly less and more volume with the shape and atoms relaxed, at 0 K", "program": "dft", "known_error": "In our tests of r²SCAN on nine mostly stiff crystals without moments, the gap's dE/d ln V was on average 1.0 eV from the measured one and its dE/dP 7 meV per GPa, though a soft crystal's error per GPa can be many times that."}, "notes": ["The remaining notes are on the crystal's structure and ground state.", "The gap in r²SCAN+rVV10 is typically 20 to 30% too narrow, by our tests."], "values": {"gap_slope_with_pressure_meV_per_GPa": -91.7, "gap_slope_with_log_volume_eV": 1.81, "least_direct_gap_slope_with_log_volume_eV": 2.19, "hydrostatic_bulk_modulus_GPa": 19.7}, "structure": {"cell": {"a": 4.271, "b": 10.503, "c": 9.555, "beta": 100.42}, "sites": [["K", "2e", 0.0406, 0.25, 0.3589], ["C", "2e", 0.2482, 0.25, 0.9032], ["C", "2e", 0.5651, 0.25, 0.6635], ["C", "4f", 0.3314, 0.1342, 0.8488], ["C", "4f", 0.4911, 0.1342, 0.7365], ["O", "2e", 0.661, 0.25, 0.5491], ["O", "4f", 0.0049, 0.1468, 0.0662], ["O", "4f", 0.2099, 0.5073, 0.3854], ["O", "4f", 0.4549, 0.5841, 0.7266], ["N", "2e", 0.0769, 0.25, 0.0187], ["N", "4f", 0.4177, 0.512, 0.3117], ["H", "4f", 0.2728, 0.0452, 0.895]], "relaxed_in": "r²SCAN+rVV10", "starting_structure": "a measured one from the Crystallography Open Database"}, "ground_state": {"method": "r²SCAN+rVV10", "program": "dft", "energy_above_hull_meV_per_atom": 652, "band_gap_eV": 1.96, "magnetic_order": "none"}, "notes_on_the_results": {"notes": ["With 2% less and more volume (steps of 0.02 in ln V), and the shape and atoms relaxed, the pressure changes by +0.43 and −0.36 GPa, which is a bulk modulus of 19.7 GPa. Each 1% of volume changes a by 0.11%, b by 0.17% and c by 0.59%, and the angles too.", "The r²SCAN+rVV10 gap changes by −36 meV when squeezed and by +36 meV when stretched, so dE/d ln V is 1.81 eV and dE/dP is −91.7 meV per GPa.", "The least direct gap changes by −43 meV when squeezed and by +45 meV when stretched, so its dE/d ln V is 2.19 eV and its dE/dP is −111.4 meV per GPa.", "The remaining notes are on the crystal's structure and ground state.", "Its volume ends 7% smaller and its cell's c ends 7% shorter than in the measured structure from which it began."]}, "run_times": {"this_property": ["r²SCAN+rVV10 relaxation in a fixed cell, 9 runs (38 atoms, 96 k-points): from 17 s (4 steps) to 59 s (8 steps) on 16 vCPUs (AMD EPYC), summing to 5.0 min.", "r²SCAN+rVV10 single point with band energies, 3 runs (38 atoms, 24 k-points): from 12 s (bands at 38 k-points) to 15 s (bands at 37 k-points) on 16 vCPUs (AMD EPYC), summing to 40 s.", "Together these used 91 vCPU-minutes."]}}